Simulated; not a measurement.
{"series": "Loss of L from Pt(CO)3L as a neutral molecule, in the gas", "what_changes": "the ligand L", "about": "These values are gathered from the members' own records, and the series may have further members that aren't given here. A pair of members is compared in the methods that have both. The methods disagree on it if two put it in opposite orders, each by more than any stated margin, and it's otherwise too close to tell if one is within that margin. Signs are counted likewise. A percentage is null where the mean size is within the margin. Agreement between methods doesn't show that they're right.", "quantities": [{"quantity": "the reaction's enthalpy at 298 K, in kJ/mol", "methods_and_checks": ["Single points, in Gaussian bases, on PBE0-D3(BJ) structures, with shared vibrational and spin–orbit terms. CCSD(T) is in a triple-zeta basis, with MP2's correction to quadruple zeta. A member may never have been made. The check that follows covers only the members that are marked as within it. On 25 measured binding enthalpies of neutral ligands (mostly CO on transition metals, and amines and ethers on group 13), ωB97M-V is off by a mean of 13 kJ/mol (12%), and misses the marks that were set beforehand."], "members": [{"member": "Pt(C2H4)(CO)3 (L = C2H4, ethylene)", "ωB97M-V": 26.6, "PBE0-D3(BJ)": 32.7, "r²SCAN-D4": 34.5, "ωB97M(2)": 39.0, "CCSD(T)": 25.6}, {"member": "Pt(vtms)(CO)3 (L = vtms, vinyltrimethylsilane)", "ωB97M-V": 38.3, "PBE0-D3(BJ)": 43.7, "r²SCAN-D4": 44.3, "ωB97M(2)": 52.6, "CCSD(T)": 40.1}, {"member": "Pt(CO)4 (L = CO, carbonyl)", "ωB97M-V": 46.6, "PBE0-D3(BJ)": 63.1, "r²SCAN-D4": 71.3, "ωB97M(2)": 59.9, "CCSD(T)": 45.8}, {"member": "Pt(CO)3(CNMe) (L = CNMe, methyl isocyanide)", "ωB97M-V": 62.6, "PBE0-D3(BJ)": 79.1, "r²SCAN-D4": 84.6, "ωB97M(2)": 79.6, "CCSD(T)": 66.9}, {"member": "Pt(CO)3(PF3) (L = PF3, trifluorophosphine)", "ωB97M-V": 75.1, "PBE0-D3(BJ)": 80.8, "r²SCAN-D4": 84.5, "ωB97M(2)": 85.4, "CCSD(T)": 74.7}, {"member": "Pt(CO)3(PH3) (L = PH3, phosphine)", "ωB97M-V": 58.4, "PBE0-D3(BJ)": 68.4, "r²SCAN-D4": 68.2, "ωB97M(2)": 70.1, "CCSD(T)": 58.4}, {"member": "Pt(CO)3(PMe3) (L = PMe3, trimethylphosphine)", "ωB97M-V": 106.9, "PBE0-D3(BJ)": 120.0, "r²SCAN-D4": 121.5, "ωB97M(2)": 120.7, "CCSD(T)": 108.6}, {"member": "Pt(CO)3(PEt3) (L = PEt3, triethylphosphine)", "ωB97M-V": 119.1, "PBE0-D3(BJ)": 133.3, "r²SCAN-D4": 132.2, "ωB97M(2)": 132.9, "CCSD(T)": 120.3}, {"member": "Pt(CO)3(NH3) (L = NH3, ammine)", "ωB97M-V": 13.7, "PBE0-D3(BJ)": 19.3, "r²SCAN-D4": 25.5, "ωB97M(2)": 20.7, "CCSD(T)": 13.5}, {"member": "Pt(CO)3(NMe3) (L = NMe3, trimethylamine)", "ωB97M-V": 26.9, "PBE0-D3(BJ)": 29.8, "r²SCAN-D4": 38.1, "ωB97M(2)": 37.9, "CCSD(T)": 32.6}, {"member": "Pt(CO)3(py) (L = py, pyridine)", "ωB97M-V": 20.3, "PBE0-D3(BJ)": 25.6, "r²SCAN-D4": 32.8, "ωB97M(2)": 31.8, "CCSD(T)": 24.5}, {"member": "Pt(CO)3(SMe2) (L = SMe2, dimethyl sulfide)", "ωB97M-V": 36.3, "PBE0-D3(BJ)": 45.1, "r²SCAN-D4": 49.1, "ωB97M(2)": 48.3, "CCSD(T)": 38.4}], "agreement": {"margin": 4.0, "all methods": {"on_each_member's_sign": {"agree": 12, "disagree": 0}, "on_each_pair's_order": {"agree": 61, "disagree": 1, "too_close_to_tell": 4}}, "PBE0-D3(BJ) against ωB97M-V": {"on_each_member's_sign": {"agree": 12, "disagree": 0}, "on_each_pair's_order": {"agree": 63, "disagree": 0, "too_close_to_tell": 3}, "mean_difference": 9.18, "mean_absolute_difference_as_percent_of_the_mean_size": 17.5, "mean_absolute_difference_in_changes_between_members_as_percent_of_their_mean_size": 14.4}, "r²SCAN-D4 against ωB97M-V": {"on_each_member's_sign": {"agree": 12, "disagree": 0}, "on_each_pair's_order": {"agree": 61, "disagree": 0, "too_close_to_tell": 5}, "mean_difference": 13.0, "mean_absolute_difference_as_percent_of_the_mean_size": 24.7, "mean_absolute_difference_in_changes_between_members_as_percent_of_their_mean_size": 15.4}, "ωB97M(2) against ωB97M-V": {"on_each_member's_sign": {"agree": 12, "disagree": 0}, "on_each_pair's_order": {"agree": 64, "disagree": 0, "too_close_to_tell": 2}, "mean_difference": 12.3, "mean_absolute_difference_as_percent_of_the_mean_size": 23.5, "mean_absolute_difference_in_changes_between_members_as_percent_of_their_mean_size": 7.2}, "CCSD(T) against ωB97M-V": {"on_each_member's_sign": {"agree": 12, "disagree": 0}, "on_each_pair's_order": {"agree": 63, "disagree": 0, "too_close_to_tell": 3}, "mean_difference": 1.55, "mean_absolute_difference_as_percent_of_the_mean_size": 3.7, "mean_absolute_difference_in_changes_between_members_as_percent_of_their_mean_size": 6.7}}}, {"quantity": "the length of the bond that breaks, in Å", "methods_and_checks": ["Relaxed in PBE0-D3(BJ), in the DFT code. On 33 measured gas-phase bond lengths, PBE0-D3(BJ) is off by a mean of 0.009 Å (0.5%), and passes the marks that were set beforehand."], "members": [{"member": "Pt(CO)4 (L = CO, carbonyl)", "PBE0-D3(BJ)": 1.951}, {"member": "Pt(CO)3(CNMe) (L = CNMe, methyl isocyanide)", "PBE0-D3(BJ)": 2.012}, {"member": "Pt(CO)3(PF3) (L = PF3, trifluorophosphine)", "PBE0-D3(BJ)": 2.232}, {"member": "Pt(CO)3(PH3) (L = PH3, phosphine)", "PBE0-D3(BJ)": 2.343}, {"member": "Pt(CO)3(PMe3) (L = PMe3, trimethylphosphine)", "PBE0-D3(BJ)": 2.344}, {"member": "Pt(CO)3(PEt3) (L = PEt3, triethylphosphine)", "PBE0-D3(BJ)": 2.351}, {"member": "Pt(CO)3(NH3) (L = NH3, ammine)", "PBE0-D3(BJ)": 2.488}, {"member": "Pt(CO)3(NMe3) (L = NMe3, trimethylamine)", "PBE0-D3(BJ)": 2.542}, {"member": "Pt(CO)3(py) (L = py, pyridine)", "PBE0-D3(BJ)": 2.458}, {"member": "Pt(CO)3(SMe2) (L = SMe2, dimethyl sulfide)", "PBE0-D3(BJ)": 2.541}]}]}